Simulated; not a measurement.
{"formula": "La2AuSn", "space_group": "Amm2", "property": "Mössbauer parameters", "of": {"nucleus": "197Au"}, "method": {"name": "r²SCAN", "program": "dft", "known_error": "Those of linear gold(I) were 11 to 38% too small, and those of square-planar gold(III) up to 1.9 mm/s off, most of all where the measured one is near zero."}, "notes": ["Spin–orbit coupling is left out, which can move the gradients at and beside Au and Sn. In our tests it moved some heavy elements' by next to nothing, and Bi's in Bi₂Se₃ by over half.", "The line was fitted to shifts from −1.47 to +2.45 mm/s, so one outside that range may be further off."], "values": {"sites": {"Au": {"isomer_shift_mm_per_s": null, "quadrupole_splitting_mm_per_s": 1.54, "Vzz_1e21_V_per_m2": 14.0, "asymmetry": 0.48, "Vzz_axis": "along b"}}}, "structure": {"cell": {"a": 4.622, "b": 4.479, "c": 11.757}, "sites": [["La", "2a", 0, 0, 0], ["La", "2b", 0.5, 0, 0.2756], ["Au", "2a", 0, 0, 0.7278], ["Sn", "2b", 0.5, 0, 0.5612]], "relaxed_in": "r²SCAN", "starting_structure": "a calculated one from the Open Quantum Materials Database"}, "ground_state": {"method": "r²SCAN", "program": "dft", "energy_above_hull_meV_per_atom": 40, "magnetic_order": "none"}, "notes_on_the_results": {"notes": ["The parameters are for atoms at rest. Velocities are for the γ ray of 77.3 keV. The splitting has the sign of eQVzz, for the ground level's tabulated quadrupole moment Q of +547 mb (Stone, IAEA, INDC(NDS)-0833, 2021).", "At Au the isomer shift comes out as +6.12 mm/s.", "By Löwdin's projections in the DFT code, Au's d orbitals hold 9.58 electrons, and dxy + dx²−y² − (dxz + dyz)/2 − dz² is −0.01, with z along the axis of Vzz. These counts move charge from anions to cations, so they compare only between sites with like neighbours, and to about 0.03 electron. A positive imbalance makes Vzz more positive, but uneven p orbitals, which aren't counted, often outweigh it.", "The isomer shift is against a source in Pt, from the density at the nucleus by a straight line that is fitted to the measured shifts of 12 sites. It misses those by nearly a fifth of their range, so the shift isn't given as a value."]}, "run_times": {"this_property": ["r²SCAN single point with electric field gradients (4 atoms, 8,400 k-points): 2.1 min on 16 vCPUs (Intel Xeon).", "r²SCAN single point with electric field gradients on a coarser k-mesh as a check (4 atoms, 3,240 k-points): 3.7 min on 4 vCPUs (Intel Xeon).", "r²SCAN single point (4 atoms, 1,760 k-points): 65 s on 4 vCPUs (AMD EPYC).", "Together these used 53 vCPU-minutes."]}}